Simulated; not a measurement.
{"material": "amorphous SiO₂/largely crystalline HfO₂ with an oxide layer of 50% Sc and 50% Zr", "family": "dipole layers between amorphous silica and largely crystalline hafnia", "design": {"dopant": "Sc", "codopant": "Zr", "share": 50}, "added_cations_1e14_per_cm2": {"Sc": 3.63, "Zr": 3.63}, "method": "Learned potentials made this structure. NEP89 quenched the two films, and PET-MAD relaxed them, and then, with every mass set to 25 u, melted the middle of the stack at 5000 K, held it at 3200 K for 4.5 ps, cooled it to 1400 K in 9 ps and then to 100 K, and relaxed it. r²SCAN at 500 eV (PAW, Γ point, dipole correction) then relaxed it for up to 12 steps, towards 0.12 eV/Å. Atoms tagged 0 stayed where the potentials put them, and those tagged 2 moved as one body. The undoped stacks' and crystalline oxides' values were calculated beforehand in the DFT code, with the same PAW files. A threshold shift is the vacuum step of a blank, which is the same stack with a layer of HfO₂, less this stack's.", "check_against_measurements": "This method missed its check: for six elements, differences between mean shifts were 0.32 V off, where 0.25 was allowed and predicting no change gives 0.44. That supports a large change's direction, and not its size. The other quantities are unchecked. Measured with Sc alone, in other stacks: −0.05 V for a whole film of its oxide, with fixed charge taken out (Adachi et al., ECS Transactions 11(4), 157, 2007). No measured shift was compared for Zr.", "limits": "There is no silicon channel, gate metal or fixed charge, and the layer was put at the interface by hand. The potentials have no explicit long-range electrostatics. PET-MAD's energies favour large dipoles more than r²SCAN's do, so it probably exaggerates differences between layers. The slab's free faces can set its gap. The melt's height is fixed by an assumed volume for each oxide, which the added thickness mostly repeats.", "note": "This is one small glass. Its step scatters from glass to glass by 0.6 to 1.2 V, depending on the layer, so only the mean of many is a prediction. A state's shares are as the DFT code divides it among the atoms, and another division would give other shares.", "zero_of_the_shifts": "The blank only adds HfO₂ to HfO₂, which should shift nothing, yet its vacuum step lies 0.26 ± 0.05 V from that of the stack with no layer, for an unknown cause. So the zero of these shifts is unsure by about that much, and those from the blank were mostly more negative than the measured ones. This layer's mean shift is negative from the blank and positive from the stack with no layer, so the calculation doesn't show which way it moves a threshold.", "threshold_shift_of_all_cells_V": {"mean": -0.01, "standard_error": 0.059, "cells": 127, "mean_from_the_stack_with_no_layer": 0.251}, "r2SCAN": {"vacuum_step_hafnia_less_silica_eV": -1.287, "slab_gap_eV": 4.175, "highest_filled_state_shares": {"O": 0.95, "Si": 0.01, "Hf": 0.01, "Sc": 0.01, "Zr": 0.01}, "lowest_empty_state_shares": {"O": 0.46, "Si": 0.0, "Hf": 0.35, "Sc": 0.04, "Zr": 0.15}, "threshold_shift_V": 0.26, "largest_force_left_eV_per_angstrom": 0.092, "dopants": {"Sc": {"effective_coordination_number": 4.98, "oxygen_bond_angstrom": 2.081, "share_of_its_oxygens_on_Si": 0.32, "share_of_its_oxygens_on_Hf": 0.68}, "Zr": {"effective_coordination_number": 4.97, "oxygen_bond_angstrom": 2.046, "share_of_its_oxygens_on_Si": 0.21, "share_of_its_oxygens_on_Hf": 0.79}}, "Si_O_Si_bridges": 43, "oxygens_on_one_Si": 10, "O_O_bonds": 0}, "structure_from_the_learned_potentials": {"cell_angstrom": [10.5, 10.5, 29.0], "elements": "O Si O Si O O O O O O Si O Si O O O O Si O Si O O O Si O O Si O O O O Si Si Si O O Si O Si O O O O O O O Si Si Si O Si O Si Si O Si O O O O Si O Si Si O O O O O O Si O O Hf O O O O O O O Hf O O Hf O O Hf Hf Hf Hf O O O O O Hf O O O O O Hf O Hf Hf Hf O Hf O Hf Hf O O O Hf O Hf Hf O O O O Hf O O O O O O Hf O O Hf O O Hf O O Hf Hf O O O O Sc O O Zr Zr O Sc O Sc O Zr O Sc O O O O O Zr O O", "tags": "1000110001011011010110111001100111110001110011100010011110000100000001001121121222111222111222112121122121211221121121122122122221122211211222111111111111111111111111", "positions_angstrom": [[2.804, 3.505, 12.254], [8.499, 0.38, 6.545], [6.005, 5.307, 8.138], [9.253, 5.872, 7.08], [9.023, 0.002, 10.908], [7.036, 4.117, 9.972], [2.183, 1.842, 8.326], [8.112, 10.235, 7.989], [0.698, 2.908, 6.406], [6.269, 9.106, 9.62], [9.8, 2.844, 7.253], [9.455, 5.376, 10.339], [0.97, 1.797, 9.465], [5.594, 0.103, 7.519], [2.914, 0.348, 13.998], [7.482, 1.403, 12.418], [1.512, 9.627, 7.995], [6.624, 8.351, 10.99], [10.091, 1.973, 8.589], [9.169, 6.939, 9.95], [4.548, 3.663, 10.128], [7.318, 10.379, 5.533], [6.917, 1.105, 9.774], [4.296, 3.261, 11.73], [4.508, 1.674, 12.063], [7.854, 5.862, 6.248], [1.434, 7.113, 6.231], [8.309, 2.492, 19.61], [2.987, 8.342, 9.938], [1.994, 0.681, 5.966], [9.397, 4.352, 7.619], [1.821, 6.283, 13.228], [10.46, 9.733, 10.892], [4.279, 0.387, 13.051], [1.207, 7.422, 14.244], [5.251, 7.414, 11.326], [5.011, 2.874, 6.331], [5.503, 6.865, 6.03], [4.252, 7.87, 6.038], [7.692, 7.146, 10.691], [2.866, 7.08, 12.234], [0.929, 0.334, 10.158], [9.069, 6.907, 8.344], [4.816, 9.271, 5.322], [10.124, 8.216, 10.264], [0.942, 5.27, 12.278], [8.389, 4.24, 10.857], [2.5, 8.381, 8.387], [2.096, 2.129, 6.722], [8.59, 2.023, 6.523], [3.7, 8.147, 11.393], [5.71, 4.23, 5.749], [5.738, 3.947, 9.014], [1.211, 3.642, 12.085], [7.973, 4.775, 12.337], [8.063, 1.329, 10.942], [1.048, 2.991, 10.573], [1.685, 7.072, 7.851], [0.053, 6.23, 6.113], [9.991, 10.393, 6.239], [1.025, 9.971, 6.465], [5.201, 4.316, 12.583], [6.66, 10.376, 8.701], [6.28, 5.552, 6.537], [3.852, 8.416, 7.505], [5.303, 1.534, 5.448], [3.381, 3.003, 6.296], [5.571, 2.79, 7.875], [1.128, 8.597, 5.636], [4.065, 9.572, 12.062], [5.718, 0.02, 5.896], [2.946, 6.941, 5.545], [0.919, 2.513, 19.456], [5.954, 8.084, 15.676], [6.37, 9.143, 21.858], [8.146, 10.449, 20.03], [9.942, 8.018, 17.9], [6.367, 3.896, 21.859], [8.049, 7.667, 19.584], [8.12, 3.57, 23.67], [8.119, 8.821, 23.671], [4.617, 5.01, 22.153], [1.129, 7.793, 19.731], [6.414, 5.107, 18.065], [9.909, 1.16, 19.613], [9.868, 9.144, 21.854], [1.126, 1.128, 23.618], [8.118, 10.259, 22.145], [8.045, 4.074, 18.413], [1.074, 9.262, 18.147], [4.814, 3.662, 17.616], [9.871, 1.169, 21.663], [4.62, 1.128, 23.617], [2.866, 3.897, 21.86], [4.331, 5.218, 16.512], [4.118, 7.769, 15.096], [4.62, 10.258, 22.145], [9.702, 5.11, 18.026], [1.116, 3.568, 23.678], [4.623, 7.811, 19.804], [1.526, 9.775, 16.183], [6.369, 6.42, 21.668], [2.868, 7.674, 23.249], [2.875, 3.126, 18.052], [2.868, 2.421, 23.245], [2.914, 1.632, 19.558], [9.869, 2.423, 23.246], [4.495, 5.307, 19.898], [9.836, 2.116, 14.793], [1.114, 8.821, 23.672], [1.118, 5.008, 22.152], [9.909, 6.659, 19.483], [7.325, 9.577, 15.584], [2.871, 1.174, 21.657], [4.687, 0.074, 20.025], [2.798, 6.592, 19.49], [4.614, 3.568, 23.673], [6.233, 6.568, 19.513], [4.584, 9.29, 18.425], [9.872, 3.893, 21.859], [8.111, 1.131, 23.615], [8.053, 5.204, 20.052], [1.125, 6.38, 23.621], [1.117, 10.26, 22.144], [1.107, 5.223, 19.98], [2.873, 6.424, 21.665], [2.867, 9.148, 21.863], [9.868, 6.42, 21.668], [8.12, 6.38, 23.623], [0.124, 2.9, 16.474], [6.482, 1.368, 19.56], [6.367, 1.17, 21.659], [4.62, 8.817, 23.671], [6.369, 7.672, 23.25], [0.298, 2.9, 13.219], [6.154, 7.876, 17.694], [9.869, 7.676, 23.247], [4.588, 2.075, 16.257], [4.807, 2.53, 19.476], [6.366, 2.422, 23.243], [8.12, 5.01, 22.15], [4.619, 6.377, 23.627], [9.918, 0.224, 14.354], [2.945, 8.084, 17.908], [5.566, 0.319, 14.069], [3.186, 0.465, 16.034], [4.774, 9.844, 16.403], [7.885, 1.814, 15.129], [6.381, 5.845, 12.677], [6.314, 0.967, 16.121], [2.572, 5.341, 14.32], [8.232, 9.172, 18.269], [2.953, 0.251, 18.133], [1.084, 9.494, 14.151], [9.85, 0.044, 17.989], [2.93, 6.446, 15.912], [6.71, 2.582, 17.632], [7.723, 10.43, 13.635], [1.133, 10.489, 19.971], [1.985, 5.74, 17.676], [8.92, 2.721, 10.801], [0.653, 9.413, 12.275], [6.494, 0.022, 18.068], [1.021, 3.996, 18.014], [7.073, 9.02, 12.352], [6.618, 6.655, 14.408]]}, "structure_after_r2SCAN": {"cell_angstrom": [10.5, 10.5, 29.0], "elements": "O Si O Si O O O O O O Si O Si O O O O Si O Si O O O Si O O Si O O O O Si Si Si O O Si O Si O O O O O O O Si Si Si O Si O Si Si O Si O O O O Si O Si Si O O O O O O Si O O Hf O O O O O O O Hf O O Hf O O Hf Hf Hf Hf O O O O O Hf O O O O O Hf O Hf Hf Hf O Hf O Hf Hf O O O Hf O Hf Hf O O O O Hf O O O O O O Hf O O Hf O O Hf O O Hf Hf O O O O Sc O O Zr Zr O Sc O Sc O Zr O Sc O O O O O Zr O O", "tags": "1000110001011011010110111001100111110001110011100010011110000100000001001121121222111222111222112121122121211221121121122122122221122211211222111111111111111111111111", "positions_angstrom": [[2.788, 3.528, 12.214], [8.499, 0.38, 6.545], [6.005, 5.307, 8.138], [9.253, 5.872, 7.08], [8.998, -0.034, 10.923], [7.011, 4.111, 10.005], [2.183, 1.842, 8.326], [8.112, 10.235, 7.989], [0.698, 2.908, 6.406], [6.275, 9.076, 9.583], [9.8, 2.844, 7.253], [9.437, 5.342, 10.297], [0.969, 1.787, 9.443], [5.594, 0.103, 7.519], [2.823, 0.324, 13.829], [7.5, 1.423, 12.403], [1.512, 9.627, 7.995], [6.566, 8.284, 10.944], [10.091, 1.973, 8.589], [9.132, 6.902, 9.942], [4.519, 3.69, 10.089], [7.318, 10.379, 5.533], [6.902, 1.093, 9.778], [4.26, 3.229, 11.669], [4.413, 1.619, 11.904], [7.854, 5.862, 6.248], [1.434, 7.113, 6.231], [8.146, 2.375, 19.314], [2.955, 8.308, 9.922], [1.994, 0.681, 5.966], [9.397, 4.352, 7.619], [1.707, 6.24, 13.119], [10.437, 9.708, 10.826], [4.199, 0.349, 12.916], [1.074, 7.376, 14.114], [5.203, 7.334, 11.253], [5.011, 2.874, 6.331], [5.503, 6.865, 6.03], [4.252, 7.87, 6.038], [7.642, 7.07, 10.675], [2.807, 7.006, 12.166], [0.89, 0.326, 10.114], [9.069, 6.907, 8.344], [4.816, 9.271, 5.322], [10.053, 8.196, 10.24], [0.854, 5.243, 12.145], [8.403, 4.2, 10.839], [2.5, 8.381, 8.387], [2.096, 2.129, 6.722], [8.59, 2.023, 6.523], [3.664, 8.071, 11.36], [5.71, 4.23, 5.749], [5.738, 3.947, 9.014], [1.196, 3.628, 12.02], [8.022, 4.705, 12.336], [8.065, 1.311, 10.926], [1.058, 2.989, 10.516], [1.685, 7.072, 7.851], [0.053, 6.23, 6.113], [9.991, 10.393, 6.239], [1.025, 9.971, 6.465], [5.221, 4.199, 12.557], [6.66, 10.376, 8.701], [6.28, 5.552, 6.537], [3.852, 8.416, 7.505], [5.303, 1.534, 5.448], [3.381, 3.003, 6.296], [5.571, 2.79, 7.875], [1.128, 8.597, 5.636], [4.055, 9.501, 11.982], [5.718, 0.02, 5.896], [2.946, 6.941, 5.545], [0.748, 2.375, 19.206], [5.8, 8.053, 15.412], [6.179, 8.98, 21.552], [7.966, 10.319, 19.72], [9.771, 7.901, 17.602], [6.176, 3.733, 21.553], [7.855, 7.547, 19.245], [7.929, 3.407, 23.364], [7.929, 8.658, 23.365], [4.427, 4.847, 21.847], [0.947, 7.658, 19.448], [6.293, 5.027, 17.768], [9.716, 1.036, 19.315], [9.678, 8.981, 21.549], [0.935, 0.964, 23.312], [7.927, 10.096, 21.839], [7.896, 3.963, 18.111], [0.877, 9.154, 17.888], [4.636, 3.625, 17.433], [9.681, 1.006, 21.358], [4.429, 0.964, 23.311], [2.675, 3.734, 21.554], [4.187, 5.205, 16.353], [3.995, 7.692, 14.803], [4.429, 10.094, 21.84], [9.537, 5.021, 17.733], [0.926, 3.404, 23.372], [4.428, 7.674, 19.504], [1.374, 9.764, 15.982], [6.178, 6.257, 21.362], [2.677, 7.51, 22.943], [2.693, 3.01, 17.782], [2.677, 2.258, 22.939], [2.733, 1.534, 19.299], [9.678, 2.26, 22.94], [4.304, 5.141, 19.531], [9.691, 2.049, 14.602], [0.924, 8.658, 23.366], [0.928, 4.845, 21.846], [9.714, 6.545, 19.181], [7.222, 9.517, 15.462], [2.68, 1.011, 21.352], [4.517, -0.067, 19.749], [2.618, 6.476, 19.2], [4.424, 3.405, 23.367], [6.062, 6.462, 19.204], [4.394, 9.193, 18.14], [9.681, 3.73, 21.553], [7.921, 0.968, 23.309], [7.89, 5.073, 19.753], [0.934, 6.217, 23.316], [0.927, 10.097, 21.838], [0.916, 5.079, 19.696], [2.682, 6.26, 21.359], [2.676, 8.985, 21.557], [9.678, 6.256, 21.362], [7.93, 6.216, 23.317], [-0.086, 2.756, 16.312], [6.306, 1.265, 19.29], [6.176, 1.007, 21.353], [4.429, 8.654, 23.365], [6.179, 7.508, 22.944], [0.282, 2.865, 13.126], [5.952, 7.789, 17.404], [9.678, 7.513, 22.941], [4.414, 2.056, 16.026], [4.614, 2.407, 19.246], [6.176, 2.259, 22.937], [7.93, 4.846, 21.844], [4.428, 6.214, 23.321], [9.798, 0.153, 14.151], [2.753, 7.977, 17.603], [5.499, 0.294, 13.905], [3.005, 0.519, 15.857], [4.571, 9.81, 16.138], [7.77, 1.738, 15.024], [6.386, 5.745, 12.565], [6.129, 0.932, 15.917], [2.392, 5.267, 14.215], [8.045, 9.075, 17.906], [2.785, 0.14, 17.905], [1.008, 9.433, 14.014], [9.657, -0.071, 17.683], [2.802, 6.433, 15.746], [6.498, 2.504, 17.421], [7.695, 10.364, 13.55], [0.915, 10.336, 19.678], [1.809, 5.63, 17.432], [8.927, 2.686, 10.742], [0.727, 9.34, 12.131], [6.285, -0.07, 17.812], [0.853, 3.892, 17.795], [6.998, 8.956, 12.305], [6.57, 6.583, 14.274]]}, "run_times": ["melt and quench of 2 cells with the learned potential PET-MAD, 64 runs (166 atoms): 2,042 to 5,586 s each on 4 vCPUs (AMD EPYC, Intel Xeon).", "r²SCAN relaxation, 128 runs (166 atoms): 121 to 901 s each on 16 vCPUs (AMD EPYC, Intel Xeon).", "HSE06 single point, 4 runs (166 atoms): 577 to 1,641 s each on 16 vCPUs (AMD EPYC, Intel Xeon)."]}